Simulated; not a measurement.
{"formula": "Ca5Bi3F", "space_group": "I4/mcm", "property": "point defect", "of": {"defect": "F vacancy"}, "method": {"name": "DD-RSH-CAM supercell at one k-point, with the atoms held where r²SCAN+rVV10 left them after a search in PBEsol, and corrected for its size", "program": "VASP 6.6.1, with our DFT code for the band gap and the permittivities, and pydefect 0.10.1 for the correction", "known_error": "Seven anion vacancies' levels were 0.2 eV from measured ones on average."}, "notes": ["Charges from +1 to −1 were calculated, in a supercell of 72 atoms whose images lie 12.2 Å apart. There, at one mean-value k-point, away from Γ, VASP relaxed five defect structures with PBEsol, and then, with r²SCAN+rVV10, the best at each charge that the defect held. A relaxation stops, often at its first step in the second functional, once it is predicted to gain under 4 meV more in the first or 8 meV in the second, and that gain is counted. One that runs out of steps may have up to 50 meV left. The size correction (after Kumagai and Oba) uses a static permittivity of 18 to 25 by axis, from our DFT code's perturbation theory with r²SCAN. That functional gives this crystal a direct gap of only 0.48 eV, so the permittivity is a rough one, from a coarse k-mesh that avoids the points of high symmetry.", "VASP then ran DD-RSH-CAM on two of the defect's structures and on the perfect cell, with the atoms held. Those are the states that were stable in r²SCAN or might become so, and the hybrid hasn't tested any other charge. The valence-band top is the perfect cell's highest level, moved by r²SCAN's step from its k-point to the true top, and the gap of 0.4 eV is DD-RSH-CAM's by our DFT code. Spin–orbit coupling is left out, and may narrow that gap by up to about 1 eV. DD-RSH-CAM's share of exact exchange falls from 100% at short range to 9% at long range, which is the inverse of the crystal's electronic permittivity, and is half way between at 0.4 Å.", "In our tests on seven alkali halides, DD-RSH-CAM's gap was within 0.45 eV of the measured one in five, and 0.8 and 1.3 eV too wide in the two fluorides. So this gap may be too wide, and levels may lie nearer one edge or both than is given.", "The remaining notes are on the crystal's structure and ground state.", "Without spin–orbit coupling, the gap in r²SCAN+rVV10 of a compound of Pb, Bi or Po can be far wider than the real one, as it is in PbTe and Bi₂Te₃.", "With spin–orbit coupling a gap in r²SCAN+rVV10 is usually too narrow, so it needn't be nearer the real one than the gap without."], "caution": "Some of these results are doubtful; see the notes after them.", "structure": {"cell": {"a": 8.601, "c": 13.937}, "sites": [["Ca", "4c", 0, 0, 0], ["Ca", "16l", 0.1466, 0.6466, 0.1421], ["Bi", "4a", 0, 0, 0.25], ["Bi", "8h", 0.3429, 0.8429, 0], ["F", "4b", 0, 0.5, 0.25]], "relaxed_in": "r²SCAN+rVV10", "starting_structure": "a guess, made by putting other elements into another crystal's structure, and relaxing or resizing it with learned potentials"}, "values": {"host_band_gap_eV": 0.42, "stable_charges": [0], "further_charges_may_be_stable": true, "transition_levels": []}, "ground_state": {"method": "r²SCAN+rVV10", "program": "our DFT code", "energy_above_hull_meV_per_atom": 0, "magnetic_order": "none"}, "notes_on_the_results": {"notes": ["Those differ slightly, which adds to the error of any difference between the runs, and can by itself fail a check.", "The defect is neutral at every Fermi level, with no level found in the gap. No positive state was found to be stable in the gap. No negative state was found to be stable in the gap (though the crossing (0/−1) lies only 0.01 eV inside the conduction band).", "Counting from the valence-band top, the study from r²SCAN+rVV10's energies, in HSE06's gap of 0.4 eV, has no level in the gap.", "At a charge of 0, with one unpaired electron and 64% of the atoms' spin on four Ca and two Bi, its 4 nearest Ca (at first 2.33 Å away) move about 0.05 Å outwards.", "In our runs such a defect very seldom keeps an odd electron at every Fermi level, so another stable charge and its level may well have been missed."]}, "run_times": {"this_property": ["Our DFT code, r²SCAN DFPT permittivity and Born charges with their ground state (18 atoms, 75 k-points, further k-points of its own for the field's response): 96 s on 16 vCPUs (AMD EPYC).", "Our DFT code, RPA@r²SCAN dielectric matrix at one q-point with its ground state (18 atoms, 1 k-point, 2,151 empty bands, 100 eV screening cutoff): 68 s on 16 vCPUs (AMD EPYC).", "Our DFT code, DD-RSH-CAM single point (18 atoms, 32 k-points): 3.2 min on 16 vCPUs (AMD EPYC).", "Our DFT code, DD-RSH-CAM's screened stand-in single point with band energies (18 atoms, 32 k-points, bands at 1 k-point): 2.9 min on 16 vCPUs (AMD EPYC).", "Our DFT code, r²SCAN single point, 2 runs (18 atoms): 12 s (16 k-points) and 19 s (75 k-points) on 4 vCPUs (AMD EPYC).", "Our DFT code, r²SCAN single point with band energies (18 atoms, 75 k-points, bands at 49 k-points): 19 s on 16 vCPUs (AMD EPYC).", "Our DFT code, r²SCAN single point with band energies (18 atoms, 75 k-points, bands at 3 k-points): 18 s on 4 vCPUs (AMD EPYC).", "Our DFT code, HSE06 single point with band energies (18 atoms, 32 k-points, bands at 1 k-point): 2.6 min on 16 vCPUs (AMD EPYC).", "Our DFT code, r²SCAN single point with band energies (18 atoms, 75 k-points, bands at 4 k-points): 16 s on 4 vCPUs (AMD EPYC).", "Our DFT code, r²SCAN DFPT permittivity and Born charges with their ground state (18 atoms, 16 k-points): 2.9 min on 16 vCPUs (AMD EPYC).", "Our DFT code, r²SCAN DFPT Γ-point phonons with their ground state (18 atoms, 16 k-points): 18 min on 16 vCPUs (AMD EPYC).", "pydefect, finite-size charge corrections, 6 runs: 2 to 3 s each on 4 vCPUs (AMD EPYC), summing to 17 s.", "Its runs, timed or not, include those on the perfect crystal, and the semilocal search for the defect's structures."]}}